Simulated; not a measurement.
{"series": "Substitutional As at the 30° Shockley partial in diamond-cubic elements", "what_changes": "the host", "about": "These values are gathered from the members' own records, and the series may have further members that aren't given here. A pair of members is compared in the methods that have both. The methods disagree on it if two put it in opposite orders, each by more than any stated margin, and it's otherwise too close to tell if one is within that margin. Signs are counted likewise. A percentage is null where the mean size is within the margin. Agreement between methods doesn't show that they're right.", "quantities": [{"quantity": "the binding energy at the best place found, with the Fermi level at mid-gap unless a note says otherwise, in eV (positive for attraction)", "methods_and_checks": ["Plane-wave PAW DFT, on periodic arrays of dislocations 1 to 4 nm apart. r²SCAN relaxed the structures, and the other methods are single points. This kind of calculation missed its small check against measurements. In Si, r²SCAN binds neutral O 44% and neutral B 90% more strongly than measured, and neutral Au 53% more weakly, though measurements average over sites. A weaker check of sites, mostly against images of nitride alloys, passed with 9 of 10: in eight cases in GaN, AlN and diamond (four from one experiment) r²SCAN puts the solute on the observed side of the core, as its size alone would, and in GaN it picks the dislocation that gathers more Al, but not the one that gathers more Mg. Binding energies in other hosts, and the charge levels, are unchecked."], "members": [{"member": "diamond", "note": "Its charge is +1 at the core and +1 in the perfect crystal.", "r²SCAN": 1.91, "HSE06": 1.93, "dielectric-dependent r²SCAN hybrid": 1.94}, {"member": "Si", "note": "Its charge is +1 at the core and +1 in the perfect crystal.", "r²SCAN": 0.11, "HSE06": 0.12, "dielectric-dependent r²SCAN hybrid": 0.12}, {"member": "Ge", "note": "Its charge is +1 at the core and +1 in the perfect crystal. Its record lists doubts.", "r²SCAN": 0.17, "HSE06": 0.18, "dielectric-dependent r²SCAN hybrid": 0.17}], "agreement": {"margin": 0.03, "all methods": {"on_each_member's_sign": {"agree": 3, "disagree": 0}, "on_each_pair's_order": {"agree": 3, "disagree": 0}}, "HSE06 against r²SCAN": {"on_each_member's_sign": {"agree": 3, "disagree": 0}, "on_each_pair's_order": {"agree": 3, "disagree": 0}, "mean_difference": 0.0133, "mean_absolute_difference_as_percent_of_the_mean_size": 1.8, "mean_absolute_difference_in_changes_between_members_as_percent_of_their_mean_size": 0.6}, "dielectric-dependent r²SCAN hybrid against r²SCAN": {"on_each_member's_sign": {"agree": 3, "disagree": 0}, "on_each_pair's_order": {"agree": 3, "disagree": 0}, "mean_difference": 0.0133, "mean_absolute_difference_as_percent_of_the_mean_size": 1.8, "mean_absolute_difference_in_changes_between_members_as_percent_of_their_mean_size": 1.7}}}]}